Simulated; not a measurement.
{"material": "amorphous SiO₂/largely crystalline HfO₂ with an oxide layer of 75% Sr and 25% Li", "family": "dipole layers between amorphous silica and largely crystalline hafnia", "design": {"dopant": "Sr", "codopant": "Li", "share": 25}, "added_cations_1e14_per_cm2": {"Li": 1.81, "Sr": 5.44}, "method": "Learned potentials made this structure. NEP89 quenched the two films, and PET-MAD relaxed them, and then, with every mass set to 25 u, melted the middle of the stack at 5000 K, held it at 3200 K for 4.5 ps, cooled it to 1400 K in 9 ps and then to 100 K, and relaxed it. r²SCAN at 500 eV (PAW, Γ point, dipole correction) then relaxed it for up to 12 steps, towards 0.12 eV/Å. Atoms tagged 0 stayed where the potentials put them, and those tagged 2 moved as one body. The undoped stacks' and crystalline oxides' values were calculated beforehand in the DFT code, with the same PAW files. A threshold shift is the vacuum step of a blank, which is the same stack with a layer of HfO₂, less this stack's.", "check_against_measurements": "This method missed its check: for six elements, differences between mean shifts were 0.32 V off, where 0.25 was allowed and predicting no change gives 0.44. That supports a large change's direction, and not its size. The other quantities are unchecked. No measured shift was compared for Li. Measured with Sr alone, in other stacks: the most negative of five caps of unknown dose (Kirsch et al., Applied Physics Letters, 2008), whose shifts were 0.25 to 0.6 V in size (Sivasubramani et al., VLSI Symposium 2007).", "limits": "There is no silicon channel, gate metal or fixed charge, and the layer was put at the interface by hand. The potentials have no explicit long-range electrostatics. PET-MAD's energies favour large dipoles more than r²SCAN's do, so it probably exaggerates differences between layers. The slab's free faces can set its gap. The melt's height is fixed by an assumed volume for each oxide, which the added thickness mostly repeats.", "note": "This is one small glass. Its step scatters from glass to glass by 0.6 to 1.2 V, depending on the layer, so only the mean of many is a prediction. A state's shares are as the DFT code divides it among the atoms, and another division would give other shares.", "zero_of_the_shifts": "The blank only adds HfO₂ to HfO₂, which should shift nothing, yet its vacuum step lies 0.26 ± 0.05 V from that of the stack with no layer, for an unknown cause. So the zero of these shifts is unsure by about that much, and those from the blank were mostly more negative than the measured ones.", "threshold_shift_of_all_cells_V": {"mean": -1.219, "standard_error": 0.075, "cells": 128, "mean_from_the_stack_with_no_layer": -0.954}, "r2SCAN": {"vacuum_step_hafnia_less_silica_eV": -1.255, "slab_gap_eV": 4.464, "highest_filled_state_shares": {"O": 0.94, "Si": 0.04, "Hf": 0.0, "Sr": 0.01, "Li": 0.01}, "lowest_empty_state_shares": {"O": 0.44, "Si": 0.0, "Hf": 0.52, "Sr": 0.03, "Li": 0.0}, "threshold_shift_V": -0.606, "largest_force_left_eV_per_angstrom": 0.118, "dopants": {"Li": {"effective_coordination_number": 3.15, "oxygen_bond_angstrom": 1.97, "share_of_its_oxygens_on_Si": 1.0, "share_of_its_oxygens_on_Hf": 0.0}, "Sr": {"effective_coordination_number": 5.14, "oxygen_bond_angstrom": 2.533, "share_of_its_oxygens_on_Si": 0.58, "share_of_its_oxygens_on_Hf": 0.46}}, "Si_O_Si_bridges": 43, "oxygens_on_one_Si": 10, "O_O_bonds": 0}, "structure_from_the_learned_potentials": {"cell_angstrom": [10.5, 10.5, 28.0], "elements": "O O O O Si O Si O O O O O Si O O Si Si Si O Si Si O O O Si O Si O O Si O O O Si O O O O O Si Si O O Si O O O O O Si Si O O O O O O Si Si O Si O O O Si Si O O Si O O Si O Hf Hf O O O O O O O O O O O O Hf O O Hf Hf O O O Hf Hf O O Hf O Hf Hf O Hf Hf Hf Hf O O Hf O Hf O O O O O O O O O O Hf O O O O Hf Hf Hf Hf O O O O Hf O Hf O O Hf O O O Sr Sr O O O Sr Li Sr Li Sr O Sr O O", "tags": "010011110010000101000110111100010010000011101100100010111111000110101101212112222211122112221222111211121121112222121111211121222112122222212111111111111111111", "positions_angstrom": [[7.958, 3.794, 7.378], [6.15, 8.423, 9.703], [5.118, 6.359, 5.078], [9.864, 5.05, 5.827], [3.075, 9.315, 9.401], [0.661, 3.2, 9.521], [3.642, 4.87, 10.305], [3.7, 8.201, 10.47], [9.252, 0.925, 7.529], [0.346, 1.408, 5.396], [4.623, 3.952, 11.314], [6.62, 9.999, 7.392], [1.799, 3.466, 8.34], [5.679, 4.941, 7.166], [5.818, 0.955, 5.219], [0.92, 0.135, 11.089], [1.825, 1.175, 6.074], [5.147, 7.395, 10.475], [1.164, 7.209, 6.285], [4.845, 2.131, 5.769], [5.746, 4.946, 5.534], [6.482, 3.649, 9.415], [9.094, 2.265, 11.306], [1.703, 10.051, 6.079], [0.133, 2.907, 11.067], [5.935, 4.984, 15.536], [7.592, 6.389, 11.626], [7.176, 4.726, 11.749], [5.318, 7.782, 7.407], [0.31, 5.913, 6.859], [3.46, 8.271, 5.733], [2.414, 5.542, 11.004], [8.858, 8.914, 8.558], [5.643, 9.071, 8.341], [2.332, 10.368, 10.335], [2.117, 8.838, 8.158], [7.311, 4.863, 5.069], [4.976, 3.59, 5.017], [1.847, 2.175, 7.362], [2.095, 8.552, 6.559], [9.386, 7.447, 9.225], [0.043, 4.317, 11.789], [6.537, 2.245, 11.557], [9.296, 1.217, 5.9], [8.16, 6.707, 10.118], [3.204, 3.862, 9.061], [4.357, 10.012, 8.659], [9.771, 6.56, 7.884], [6.071, 7.069, 11.793], [6.4, 3.652, 7.85], [5.002, 7.804, 5.807], [8.697, 2.614, 5.324], [0.148, 7.372, 10.186], [8.28, 0.032, 5.35], [10.318, 0.163, 9.881], [7.604, 0.102, 12.333], [4.77, 5.97, 9.792], [9.06, 0.002, 8.865], [7.812, 1.259, 11.205], [0.642, 9.637, 12.3], [6.719, 10.214, 5.754], [3.318, 1.574, 5.496], [5.481, 2.404, 7.28], [7.793, 0.61, 9.73], [6.784, 0.132, 13.818], [8.514, 4.124, 5.881], [1.062, 1.689, 11.666], [6.064, 8.851, 5.13], [6.174, 3.707, 10.949], [8.613, 6.554, 12.839], [1.253, 4.799, 7.591], [8.812, 2.127, 15.473], [6.273, 2.5, 21.159], [0.918, 0.775, 17.301], [7.737, 2.497, 22.552], [7.691, 0.864, 19.221], [2.476, 0.623, 18.693], [1.02, 6.0, 21.162], [1.02, 9.504, 21.159], [1.022, 2.503, 21.168], [8.995, 9.513, 20.961], [3.784, 7.754, 22.918], [2.369, 5.543, 16.87], [9.706, 7.722, 19.301], [2.045, 10.102, 15.923], [6.59, 4.245, 22.981], [3.747, 9.514, 20.962], [3.87, 5.448, 15.514], [3.351, 7.348, 15.083], [3.782, 4.252, 22.928], [5.16, 7.748, 21.452], [7.742, 5.997, 22.55], [7.723, 4.116, 18.848], [1.345, 7.752, 22.971], [8.998, 2.501, 20.969], [5.154, 0.75, 21.451], [6.198, 4.552, 17.586], [10.254, 0.752, 19.224], [4.789, 6.038, 17.364], [10.404, 0.753, 21.454], [10.351, 2.587, 17.459], [9.056, 9.577, 18.769], [3.733, 9.496, 18.816], [6.595, 7.748, 22.977], [3.496, 6.125, 18.843], [6.365, 0.723, 17.746], [7.742, 9.502, 22.548], [3.66, 2.491, 18.729], [4.972, 0.812, 19.327], [7.919, 2.062, 16.911], [2.492, 6.0, 22.548], [6.269, 9.499, 21.162], [2.491, 2.501, 22.556], [9.03, 4.252, 22.925], [2.364, 2.552, 17.058], [1.338, 0.75, 22.98], [2.513, 7.929, 18.152], [3.631, 3.849, 14.457], [4.772, 7.752, 19.382], [10.234, 4.232, 19.374], [9.029, 0.749, 22.926], [2.463, 4.242, 19.128], [4.946, 4.337, 19.253], [8.994, 5.884, 18.777], [6.587, 0.75, 22.977], [10.169, 1.209, 15.448], [3.78, 0.753, 22.924], [1.341, 4.254, 22.983], [10.407, 7.753, 21.449], [8.905, 2.47, 18.871], [1.789, 8.13, 16.148], [10.406, 4.249, 21.457], [7.532, 9.52, 17.494], [8.997, 6.003, 20.965], [9.034, 7.754, 22.918], [3.749, 5.998, 20.965], [2.491, 9.505, 22.546], [3.747, 2.505, 20.97], [5.154, 4.246, 21.456], [5.261, 2.577, 17.365], [6.271, 5.996, 21.166], [1.075, 4.173, 17.7], [7.538, 6.232, 17.433], [10.233, 5.634, 17.244], [4.864, 9.884, 17.226], [9.658, 9.656, 14.211], [6.017, 3.218, 13.974], [10.463, 9.481, 17.314], [7.738, 1.32, 14.502], [8.818, 3.608, 14.813], [1.047, 7.114, 12.337], [0.692, 5.402, 10.203], [8.939, 5.999, 15.244], [9.002, 4.164, 12.755], [3.088, 1.48, 14.653], [5.315, 0.778, 13.92], [6.054, 8.018, 16.292], [7.13, 9.237, 14.502], [0.376, 7.621, 14.895]]}, "structure_after_r2SCAN": {"cell_angstrom": [10.5, 10.5, 28.0], "elements": "O O O O Si O Si O O O O O Si O O Si Si Si O Si Si O O O Si O Si O O Si O O O Si O O O O O Si Si O O Si O O O O O Si Si O O O O O O Si Si O Si O O O Si Si O O Si O O Si O Hf Hf O O O O O O O O O O O O Hf O O Hf Hf O O O Hf Hf O O Hf O Hf Hf O Hf Hf Hf Hf O O Hf O Hf O O O O O O O O O O Hf O O O O Hf Hf Hf Hf O O O O Hf O Hf O O Hf O O O Sr Sr O O O Sr Li Sr Li Sr O Sr O O", "tags": "010011110010000101000110111100010010000011101100100010111111000110101101212112222211122112221222111211121121112222121111211121222112122222212111111111111111111", "positions_angstrom": [[7.958, 3.794, 7.378], [6.131, 8.442, 9.712], [5.118, 6.359, 5.078], [9.864, 5.05, 5.827], [3.066, 9.336, 9.393], [0.649, 3.192, 9.5], [3.616, 4.905, 10.309], [3.671, 8.233, 10.472], [9.252, 0.925, 7.529], [0.346, 1.408, 5.396], [4.612, 3.998, 11.318], [6.62, 9.999, 7.392], [1.799, 3.466, 8.34], [5.679, 4.941, 7.166], [5.818, 0.955, 5.219], [0.904, 0.173, 11.058], [1.825, 1.175, 6.074], [5.106, 7.421, 10.463], [1.164, 7.209, 6.285], [4.845, 2.131, 5.769], [5.746, 4.946, 5.534], [6.459, 3.674, 9.406], [9.093, 2.265, 11.252], [1.703, 10.051, 6.079], [0.109, 2.935, 11.04], [5.721, 5.231, 15.29], [7.563, 6.443, 11.528], [7.173, 4.796, 11.681], [5.318, 7.782, 7.407], [0.31, 5.913, 6.859], [3.46, 8.271, 5.733], [2.4, 5.581, 11.021], [8.858, 8.914, 8.558], [5.643, 9.071, 8.341], [2.317, 10.411, 10.304], [2.117, 8.838, 8.158], [7.311, 4.863, 5.069], [4.976, 3.59, 5.017], [1.847, 2.175, 7.362], [2.095, 8.552, 6.559], [9.373, 7.451, 9.207], [0.023, 4.334, 11.768], [6.538, 2.311, 11.537], [9.296, 1.217, 5.9], [8.107, 6.714, 10.012], [3.191, 3.873, 9.079], [4.357, 10.012, 8.659], [9.771, 6.56, 7.884], [6.04, 7.09, 11.762], [6.4, 3.652, 7.85], [5.002, 7.804, 5.807], [8.697, 2.614, 5.324], [0.117, 7.397, 10.187], [8.28, 0.032, 5.35], [10.296, 0.185, 9.871], [7.536, 0.145, 12.25], [4.732, 6.002, 9.765], [9.04, 0.005, 8.854], [7.781, 1.31, 11.146], [0.634, 9.731, 12.305], [6.719, 10.214, 5.754], [3.318, 1.574, 5.496], [5.481, 2.404, 7.28], [7.765, 0.646, 9.676], [6.568, 0.208, 13.649], [8.514, 4.124, 5.881], [1.074, 1.734, 11.654], [6.064, 8.851, 5.13], [6.164, 3.762, 10.935], [8.622, 6.676, 12.681], [1.253, 4.799, 7.591], [8.587, 2.323, 15.23], [6.059, 2.824, 20.887], [0.748, 1.086, 16.998], [7.523, 2.821, 22.28], [7.494, 1.174, 18.985], [2.276, 0.922, 18.402], [0.806, 6.324, 20.89], [0.806, 9.828, 20.887], [0.808, 2.827, 20.897], [8.781, 9.837, 20.689], [3.57, 8.078, 22.646], [2.103, 5.888, 16.565], [9.522, 8.034, 19.021], [1.838, 10.368, 15.6], [6.376, 4.569, 22.709], [3.533, 9.838, 20.69], [3.636, 5.661, 15.231], [3.078, 7.53, 14.684], [3.568, 4.576, 22.657], [4.946, 8.072, 21.18], [7.528, 6.321, 22.279], [7.529, 4.407, 18.566], [1.131, 8.076, 22.699], [8.784, 2.825, 20.698], [4.94, 1.074, 21.179], [5.979, 4.851, 17.35], [10.069, 1.078, 18.95], [4.52, 6.293, 17.073], [10.19, 1.077, 21.182], [10.151, 2.888, 17.155], [8.876, 9.893, 18.499], [3.527, 9.816, 18.553], [6.381, 8.072, 22.705], [3.27, 6.446, 18.58], [6.179, 1.015, 17.512], [7.528, 9.825, 22.276], [3.46, 2.804, 18.447], [4.761, 1.126, 19.064], [7.738, 2.32, 16.683], [2.278, 6.324, 22.276], [6.055, 9.823, 20.89], [2.277, 2.825, 22.284], [8.816, 4.576, 22.653], [2.164, 2.88, 16.831], [1.124, 1.074, 22.708], [2.318, 8.25, 17.867], [3.388, 4.018, 14.254], [4.57, 8.058, 19.095], [10.037, 4.537, 19.104], [8.815, 1.073, 22.654], [2.259, 4.579, 18.854], [4.739, 4.662, 18.997], [8.78, 6.189, 18.513], [6.373, 1.074, 22.705], [9.984, 1.486, 15.142], [3.566, 1.077, 22.653], [1.127, 4.578, 22.711], [10.193, 8.077, 21.177], [8.722, 2.771, 18.596], [1.631, 8.37, 15.86], [10.192, 4.573, 21.185], [7.336, 9.816, 17.262], [8.783, 6.327, 20.693], [8.82, 8.078, 22.646], [3.535, 6.322, 20.693], [2.277, 9.828, 22.274], [3.533, 2.829, 20.698], [4.94, 4.57, 21.184], [5.088, 2.884, 17.11], [6.057, 6.32, 20.894], [0.865, 4.481, 17.431], [7.279, 6.55, 17.236], [9.963, 5.886, 16.966], [4.67, 10.191, 16.983], [9.447, 9.824, 14.1], [5.767, 3.29, 13.943], [10.246, 9.824, 17.023], [7.473, 1.397, 14.41], [8.5, 3.776, 14.535], [1.006, 7.224, 12.364], [0.676, 5.454, 10.239], [8.613, 6.226, 15.029], [8.92, 4.272, 12.67], [2.654, 1.619, 13.951], [5.091, 0.84, 13.632], [5.815, 8.27, 16.171], [6.902, 9.307, 14.33], [0.146, 7.82, 14.751]]}, "run_times": ["melt and quench of 2 cells with the learned potential PET-MAD, 64 runs (159 atoms): 2,457 to 6,247 s each on 4 vCPUs (AMD EPYC, Intel Xeon).", "r²SCAN relaxation, 128 runs (159 atoms): 148 to 805 s each on 16 vCPUs (AMD EPYC, Intel Xeon).", "HSE06 single point, 4 runs (159 atoms): 485 to 818 s each on 16 vCPUs (AMD EPYC, Intel Xeon)."]}